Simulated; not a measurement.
{"formula": "Hg2PdBr8", "space_group": "C2/m", "property": "electric field gradients and quadrupole couplings", "method": {"name": "r²SCAN+rVV10", "program": "dft", "known_error": "These runs use's own PAW data, which differ from the ground state's."}, "notes": ["The gradients are for atoms at rest. Vzz is the tensor's principal value of largest size. A coupling is the size of eQVzz/h, for the isotope's tabulated quadrupole moment Q (Stone, IAEA, INDC(NDS)-0833, 2021). A site's number counts its element's sites in the structure's order.", "Spin–orbit coupling is left out, which can move the gradients at and beside Hg. In our tests it moved some heavy elements' by next to nothing, and Bi's in Bi₂Se₃ by over half.", "We haven't compared a gradient at Hg with measurement, so the known error doesn't cover it.", "The remaining notes are on the crystal's structure and ground state.", "With spin–orbit coupling a gap in r²SCAN+rVV10 is usually too narrow, so it needn't be nearer the real one than the gap without."], "caution": "Some of these results are doubtful; see the notes after them.", "values": {"sites": {"Hg": {"Vzz_1e21_V_per_m2": 21.8, "asymmetry": 0.37, "Vzz_axis": "along b", "isotope": "201Hg", "quadrupole_coupling_size_MHz": 204, "highest_NQR_line_MHz": 104}, "Pd": {"Vzz_1e21_V_per_m2": null}, "Br1": {"Vzz_1e21_V_per_m2": -48.4, "asymmetry": 0.81, "isotope": "79Br", "quadrupole_coupling_size_MHz": 361, "highest_NQR_line_MHz": 200}, "Br2": {"Vzz_1e21_V_per_m2": 33.6, "asymmetry": 0.13, "isotope": "79Br", "quadrupole_coupling_size_MHz": 251, "highest_NQR_line_MHz": 126}, "Br3": {"Vzz_1e21_V_per_m2": 46.1, "asymmetry": 0.76, "isotope": "79Br", "quadrupole_coupling_size_MHz": 344, "highest_NQR_line_MHz": 188}}}, "structure": {"cell": {"a": 13.68, "b": 7.185, "c": 6.751, "beta": 95.61}, "sites": [["Hg", "4i", 0.1622, 0, 0.5023], ["Pd", "2a", 0, 0, 0], ["Br", "4i", 0.1684, 0, 0.8881], ["Br", "4i", 0.3337, 0, 0.3787], ["Br", "8j", 0.0565, 0.2444, 0.2473]], "relaxed_in": "r²SCAN+rVV10", "starting_structure": "a calculated one from the Alexandria database"}, "ground_state": {"method": "r²SCAN+rVV10", "program": "dft", "energy_above_hull_meV_per_atom": 44, "magnetic_order": "none"}, "notes_on_the_results": {"notes": ["In 10²¹ V/m², Vzz comes out as +4.01 (asymmetry 0.08) at Pd. That isn't given as a value, since it's what is left of large parts that cancel, on which our codes have disagreed.", "Where the asymmetry is near 1, Vzz's sign and axis say little.", "The remaining notes are on the crystal's structure and ground state.", "The crystal's relaxation moved far from the starting structure.", "In our tests on compounds of Rh, Ir, Pd, Pt or Au with oxygen or a halogen, so narrow a gap in r²SCAN+rVV10 was typically 45 to 65% narrower than HSE06's, which may itself be too wide."]}, "run_times": {"this_property": ["r²SCAN+rVV10 single point with electric field gradients (11 atoms, 135 k-points): 20 s on 4 vCPUs (Intel Xeon)."]}}